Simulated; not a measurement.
{"formula": "Pd2Ag5Al", "space_group": "Pbam", "property": "optical response and colour of a metal", "method": {"name": "r²SCAN", "program": "dft", "known_error": "In our tests on 21 metals, its reflectance near 633 nm missed the measured one by 4 percentage points in the median, but by 19 to 28 in copper, TiN and AuAl₂, and in an earlier test by 38 in VN."}, "notes": ["The spectrum is that of independent particles, without local fields or spin–orbit coupling. The free electrons' damping isn't calculated, but taken as 0.1 eV. The transitions between bands are smeared by 0.1 eV, and their lifetimes, which would smooth peaks and dips, are left out.", "A reflectance is a flat surface's at normal incidence, and the colour is that of its mirror reflection in daylight. They and ε are means over polarisations. The film is free-standing and has that mean ε, and the sunlight is AM1.5G. The sphere is far smaller than the wavelength, and a value for a range is a mean over photon energy.", "r²SCAN puts the filled d bands of Ag too high, so any transitions from them begin too low, in a true metal by some tenths of an eV.", "The lowest plasmon is taken as the first energy at which ε₁ rises through zero with an ε₂ under 2, or under 5 if that zero is sharp."], "structure": {"cell": {"a": 5.719, "b": 11.356, "c": 4.002}, "sites": [["Pd", "4g", 0.1885, 0.3948, 0], ["Ag", "2b", 0, 0, 0.5], ["Ag", "4g", 0.1997, 0.1351, 0], ["Ag", "4h", 0.0536, 0.7486, 0.5], ["Al", "2d", 0, 0.5, 0.5]], "relaxed_in": "r²SCAN", "starting_structure": "a guess, made by putting other elements into a known structure and scaling its cell"}, "values": {"unscreened_plasma_energy_of_free_electrons_eV": 5.33, "least_unscreened_plasma_energy_over_polarisations_eV": 4.72, "polarisation_of_plasmon_and_onset": "along c", "lowest_plasmon_eV": null, "interband_onset_eV": null, "reflectance_percent": {"450 nm": 51, "550 nm": 67, "633 nm": 78, "650 nm": 79}, "permittivity_at_633_nm": {"ε1": -13, "ε2": 7.5}, "interband_ε2": {"0.5 eV": 130, "0.75 eV": 69, "1 eV": 38, "1.25 eV": 24, "1.5 eV": 14, "2 eV": 7.0, "3 eV": 6.9, "5 eV": 4.8}, "plasmonic_quality_−ε1/ε2_at_633_nm": 1.7, "colour_CIELAB": {"L*": 86, "a*": 3, "b*": 15, "C*": 15}, "sunlight_absorbed_by_an_opaque_piece_percent": 25, "daylight_through_a_10_nm_film_percent": 45, "width_of_hyperbolic_range_eV": 0.0, "absorption_of_a_small_sphere_in_water_um2_per_um3": {"400 to 700 nm": 30, "700 to 1350 nm": 2.5}, "mean_interband_ε2_from_800_to_2500_nm": 48}, "ground_state": {"method": "r²SCAN", "program": "dft", "energy_above_hull_meV_per_atom": 100, "magnetic_order": "none"}, "notes_on_the_results": {"notes": ["The free electrons' plasma energy is 5.33 eV (4.7 along a, 5.3 along b and 5.9 along c). The plasmon is given for light polarised along c, where the crystal conducts best. That polarisation's ε₁ first rises through zero at 7.40 eV, but with an ε₂ of 2.4 that is too damped to count as a plasmon. With such a loss a zero counts only if its width is under a fifth of its energy, and this one's width is 5.72 eV. That polarisation has no plasmon up to 24 eV.", "For light polarised along c, the ε₂ of the transitions between bands is already over 1 at 0.3 eV, the lowest energy that is looked at, so no onset is given.", "At 633 nm, depending on the polarisation, it reflects 76% along a, 75% along b and 82% along c, a contrast of 7 points.", "The absorption of a small sphere of it in water has no strong, clear peak between 0.5 and 5 eV, but rises to 89 μm² per μm³ by 5 eV. The sphere's plasmon needs ε₁ near −3.5 and a small ε₂.", "From 6.41 eV to 7.39 eV, ε₁ is negative for one polarisation and positive for another. But to count as hyperbolic it has to be larger in size than ε₂ in both, and no such range is 0.05 eV wide. Within that stretch it comes nearest at 7.15 eV, where ε is 0.23 + 2.9i along a, 0.01 + 2.8i along b and −0.21 + 2.6i along c."]}, "run_times": {"this_property": ["r²SCAN single point with independent-particle optics (16 atoms, 240 k-points, 120-point k-mesh for the optics, 234 bands, k·p interpolation between the k-points): 3.7 min on 4 vCPUs (Intel Xeon)."]}}